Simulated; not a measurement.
{"formula": "C18H15CrNO3", "space_group": "P-1", "property": "spin–orbit splittings at the band edges", "method": {"name": "r²SCAN with spin–orbit coupling", "program": "dft", "known_error": "In our tests on 11 semiconductors with no atom heavier than tellurium, r²SCAN's split-off energies were typically 5% under the measured ones (in Carrier and Wei, arXiv:cond-mat/0403409), while its gaps are usually too narrow, and its spin splittings have had only one test against measurement (Sakano et al., arXiv:1205.3005)."}, "notes": ["The bands, and so the gap, were made self-consistent with spin–orbit coupling, with no atom moved.", "The crystal has an inversion, which with time reversal keeps every level twofold, so no band's spins are split.", "Coordinates of k are in the reciprocal axes of the conventional cell.", "The remaining notes are on the crystal's structure and ground state.", "In a crystal of molecules, the gap in r²SCAN+rVV10 was typically 35 to 45% narrower than by G₀W₀ in our tests."], "values": {"r²SCAN_gap_without_the_coupling_eV": 3.14, "r²SCAN_gap_with_the_coupling_eV": 3.14, "valence_top_at": "zone-boundary point k = (0.5, 0, −0.5)", "conduction_bottom_at": "zone-boundary point k = (−0.5, 0.5, 0.5)", "valence_spin_splitting_meV": 0, "valence_spin_splitting_coefficient_α_eV_Å": 0, "conduction_spin_splitting_meV": 0, "conduction_spin_splitting_coefficient_α_eV_Å": 0}, "structure": {"cell": {"a": 7.853, "b": 10.054, "c": 10.762, "alpha": 92.39, "beta": 110.73, "gamma": 107.06}, "sites": [["N", "2i", 0.0404, 0.3791, 0.2054], ["H", "2i", 0.0699, 0.9368, 0.4097], ["H", "2i", 0.0721, 0.1541, 1.0163], ["H", "2i", 0.1019, 0.6754, 0.0205], ["H", "2i", 0.0969, 0.0255, 0.8231], ["H", "2i", 0.117, 0.8557, 0.6132], ["H", "2i", 0.1569, 0.3247, 0.576], ["H", "2i", 0.1826, 0.8096, 0.8476], ["H", "2i", 0.2481, 0.7647, 0.449], ["H", "2i", 0.2201, 0.5085, 0.0619], ["H", "2i", 0.2597, 0.559, 0.7944], ["H", "2i", 0.2844, 0.3914, 0.8501], ["H", "2i", 0.35, 0.5381, 0.519], ["H", "2i", 0.4333, 0.6547, 0.3543], ["H", "2i", 0.4261, 0.6616, 0.1187], ["H", "2i", 0.4201, 0.3746, 0.2122], ["Cr", "2i", 0.292, 0.9383, 0.2351], ["C", "2i", 0.0058, 0.1729, 0.9147], ["C", "2i", 0.0201, 0.1004, 0.8066], ["C", "2i", 0.0285, 0.7603, 0.6321], ["C", "2i", 0.0636, 0.7353, 0.7633], ["C", "2i", 0.0733, 0.8768, 0.3253], ["C", "2i", 0.0955, 0.7295, 0.1069], ["C", "2i", 0.1221, 0.3393, 0.4718], ["C", "2i", 0.1744, 0.7801, 0.3476], ["C", "2i", 0.1859, 0.4744, 0.3056], ["C", "2i", 0.1878, 0.7059, 0.238], ["C", "2i", 0.2308, 0.4587, 0.4404], ["C", "2i", 0.3004, 0.6036, 0.2661], ["C", "2i", 0.359, 0.0306, 0.1084], ["C", "2i", 0.3459, 0.4902, 0.82], ["C", "2i", 0.3534, 0.5651, 0.1482], ["C", "2i", 0.3786, 0.1107, 0.3365], ["C", "2i", 0.468, 0.075, 0.6944], ["C", "2i", 0.4789, 0.4748, 0.1829], ["O", "2i", 0.3164, 0.0875, 0.6493], ["O", "2i", 0.4058, 0.0954, 0.0324], ["O", "2i", 0.434, 0.2221, 0.4]], "relaxed_in": "r²SCAN+rVV10", "starting_structure": "a measured one from the Crystallography Open Database"}, "ground_state": {"method": "r²SCAN+rVV10", "program": "dft", "energy_above_hull_meV_per_atom": 273, "magnetic_order": "none"}, "notes_on_the_results": {"notes": ["Without the coupling, neither edge is a threefold level that lies clear of the other bands, so no split-off energy is given.", "The remaining notes are on the crystal's structure and ground state.", "Its volume ends 5% smaller than in the measured structure from which it began. The calculation leaves out thermal and zero-point expansion."]}, "run_times": {"this_property": ["r²SCAN single point, 2 runs (76 atoms): 13 s (18 k-points) and 30 s (60 k-points) on 16 vCPUs (Intel Xeon).", "r²SCAN single point with band energies, 2 runs (76 atoms, 18 k-points): 33 s (bands at 30 k-points) and 82 s (bands at 96 k-points) on 16 vCPUs (Intel Xeon).", "r²SCAN+SOC single point with band energies (76 atoms, 18 k-points, with a search for the band edges over many further k-points): 45 s on 16 vCPUs (Intel Xeon).", "Together these used 54 vCPU-minutes."]}}